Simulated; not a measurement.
{"property": "how strain changes a point defect's energies", "host": "orthorhombic NiSi", "formula": "NiSi", "defect": "N on a site of Si", "symbol": "N_Si", "method": "Plane-wave PAW DFT, in a supercell of 96 sites with 4×4×4 k-points, Methfessel–Paxton smearing of 0.2 eV and the defect's own symmetry, at 0 K and without vibrations, dispersion or spin–orbit coupling. It started on that site and was rattled and relaxed, and no other site was searched. PBEsol relaxed the atoms to 0.005 eV/Å without strain, and to 0.01 at each strain of the series. r²SCAN and RPBE each moved the atoms again, without strain. Each method has its own lattice and elastic constants, and its cutoff's middle is 510 eV in PBEsol, 570 eV in r²SCAN and 510 eV in RPBE. Each relaxed cell was searched for lower electronic states of that symmetry. A strained one starts from the unstrained structure and magnetic order, so another form may come lower under strain. Dipoles come from the stress less the perfect supercell's, averaged over the defect's own symmetry.", "known_error": "On about 4×4×4 k-points the main method (PBEsol, or RPBE in Fe, Co and Ni) missed 63 measured volumes of solutes and vacancies in elemental metals by just over 25% of their mean size on average, with every clear sign right, which narrowly fails a mark that was set beforehand. It was worst in iron and for both vacancies that were checked, whose contractions came out about twice the measured ones. No compound was checked. The series' departures from straight lines depend on the k-mesh, and are unsure.", "definitions": "Strain and stress are positive in tension. The conventional cell's a lies along x and its b in the plane of x and y, and tensors are listed as xx, yy, zz, yz, xz and xy. The elastic dipole is minus the formation energy's slope in the strain, with the atoms' chemical potentials fixed. The relaxation volume is that energy's slope in the pressure, where 1 Å³ is 6.24 meV/GPa. It's the crystal's change of volume at a fixed number of sites. An atom's listed neighbours are only its nearest, and may leave out bonds that are over about a tenth longer. Under biaxial strain the crystal is a film on the named plane with a free face, and under uniaxial stress a bar along the named direction with free sides, both by linear elasticity.", "notes": ["In this host the slopes under biaxial strain or uniaxial stress depend on the k-mesh, and are rough. In four repeats on a finer k-mesh in this host, a slope under biaxial strain or uniaxial stress moved by 12 to 43% of its record's largest."], "host_crystal": {"space_group": "Pnma", "a_b_c_Å": {"PBEsol": [5.099, 3.359, 5.511], "r²SCAN": [5.111, 3.345, 5.568], "RPBE": [5.213, 3.379, 5.667]}, "volume_per_atom_Å3": {"PBEsol": 11.8, "r²SCAN": 11.9, "RPBE": 12.48}, "bulk_modulus_GPa": {"PBEsol": 182, "r²SCAN": 179, "RPBE": 156}, "elastic_constants_in_PBEsol_GPa": {"C11": 294, "C12": 178, "C13": 100, "C22": 244, "C23": 165, "C33": 246, "C44": 119, "C55": 142, "C66": 141}}, "structure_in_PBEsol": {"point_group_within_0.04_Å": "m", "in_words": "One N has 3 Ni at 1.89 to 2.00 Å and 2 Ni at 2.28 Å, and lies 0.42 Å from a site of Si, which in the perfect crystal has 6 neighbours at a mean 2.33 Å.", "nearest_atoms_Å": ["N 0.00 0.00 0.00", "Ni 1.13 0.00 -1.51", "Ni 1.14 1.58 0.47", "Ni 1.14 -1.58 0.47", "Ni -1.31 -1.51 1.09", "Ni -1.31 1.51 1.09"]}, "Bader_charges_and_volumes_in_PBEsol": "N -0.91 e and 9.9 Å³; the perfect host's Ni -0.57 e and 12.2 Å³; the perfect host's Si +0.57 e and 11.4 Å³", "elastic_dipole_eV": {"PBEsol": [-6.8, -7.3, -3.1, 0.0, 2.9, 0.0], "r²SCAN": [-6.1, -6.3, -2.0, 0.0, 3.1, 0.0], "RPBE": [-5.1, -5.2, -1.4, 0.0, 2.0, 0.0]}, "relaxation_volume_Å3": {"PBEsol": -4.5, "r²SCAN": -3.8, "RPBE": -3.6}, "slopes_of_the_formation_energy": {"meV_per_%_of_biaxial_strain": {"(0 0 1)": {"PBEsol": 108, "r²SCAN": 105, "RPBE": 89}}, "meV_per_%_of_strain_under_uniaxial_stress": {"[1 0 0]": {"PBEsol": 12, "r²SCAN": 14, "RPBE": 8}}}, "agreement_of_the_methods": "Each of the defect's volumes and slopes has 3 methods. Of the 3 that aren't close to zero, they agree on every sign, and their range is a median 20% of the largest size.", "series_in_PBEsol": {"hydrostatic_pressure": {"volume_change_%": [-1.5, 0.0, 1.5], "pressure_GPa": [2.82, 0.0, -2.63], "defect": {"change_in_formation_energy_meV": [-80, 0, 71], "mean_distance_from_N_to_its_3_nearest_Ni_Å": [1.98, 1.964, 1.947]}}, "biaxial_strain_on_(0 0 1)": {"strain_%": [-2.0, -1.0, 0.0, 1.0, 2.0], "stress_GPa": [-6.68, -3.2, 0.0, 2.91, 5.59], "volume_change_per_unit_strain": 0.92, "defect": {"change_in_formation_energy_meV": [-287, -125, 0, 95, 173], "mean_distance_from_N_to_its_3_nearest_Ni_Å": [1.962, 1.964, 1.964, 1.96, 1.947]}}, "uniaxial_stress_along_[1 0 0]": {"strain_%": [-1.0, 0.0, 1.0], "stress_GPa": [-1.74, 0.0, 1.46], "volume_change_per_unit_strain": 0.32, "defect": {"change_in_formation_energy_meV": [-13, 0, 7], "mean_distance_from_N_to_its_3_nearest_Ni_Å": [1.965, 1.964, 1.965]}}}, "run_times": ["PBEsol relaxation, in the DFT code (96 atoms): 26 s on 32 vCPUs (AMD EPYC).", "PBEsol relaxation and search for lower states of the perfect supercell, in the DFT code (96 atoms): 50 s on 32 vCPUs (AMD EPYC).", "PBEsol relaxation and search for lower states, in the DFT code (96 atoms): 189 s on 32 vCPUs (AMD EPYC).", "PBEsol relaxations and searches for lower states under strain of the perfect supercell, in the DFT code, 3 runs (96 atoms): 115 to 223 s each on 32 vCPUs (AMD EPYC).", "PBEsol relaxations and searches for lower states under strain, in the DFT code, 3 runs (96 atoms): 355 to 933 s each on 32 vCPUs (AMD EPYC, Intel Xeon).", "r²SCAN relaxation and search for lower states of the perfect supercell, in the DFT code (96 atoms): 93 s on 32 vCPUs (AMD EPYC).", "r²SCAN relaxation and search for lower states, in the DFT code (96 atoms): 424 s on 32 vCPUs (Intel Xeon).", "RPBE relaxation and search for lower states of the perfect supercell, in the DFT code (96 atoms): 75 s on 32 vCPUs (AMD EPYC).", "RPBE relaxation and search for lower states, in the DFT code (96 atoms): 369 s on 32 vCPUs (Intel Xeon)."]}